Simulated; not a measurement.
{"formula": "HfP2S6", "space_group": "Fdd2", "property": "infrared spectrum", "method": {"name": "r²SCAN+rVV10, from the harmonic vibrations at Γ and the Born charges, with the response to a field in r²SCAN", "program": "dft", "known_error": "In our tests of r²SCAN on 200 measured infrared and Raman lines of 41 crystals, half of the frequencies were within 1.6% and nine in ten within 7%, soft ones worst, but no intensity was compared with a measurement."}, "notes": ["By symmetry, the optical modes are 13A2, seen in Raman spectra alone; and 12A1 + 13B1 + 13B2, seen in both Raman and infrared spectra.", "Only a few kinds of bond are examined in naming a mode's motion, so it may also stretch others.", "The lines are at their harmonic, transverse frequencies. Stability away from Γ wasn't calculated. Intensities are areas, averaged over directions and for a mole of the formula as it's written. A relative one has the largest as 100, and is null where symmetry forbids the line. Brackets give the direction of the field that is absorbed. Only the main shares of the kinetic energy are given.", "The values leave out spin–orbit coupling.", "The remaining notes are on the crystal's structure and ground state.", "The gap in r²SCAN+rVV10 is typically 20 to 30% too narrow, by our tests."], "caution": "Some of these results are doubtful; see the notes after them.", "structure": {"cell": {"a": 7.678, "b": 11.352, "c": 21.563}, "sites": [["Hf", "8a", 0, 0, 0], ["P", "16b", 0.1121, 0.0615, 0.1615], ["S", "16b", 0.0137, 0.2226, 0.9858], ["S", "16b", 0.0091, 0.2254, 0.1694], ["S", "16b", 0.012, 0.2726, 0.331]], "relaxed_in": "r²SCAN+rVV10", "starting_structure": "a calculated one from the Materials Project"}, "values": {"infrared_active_lines": 38, "strongest_line_cm-1": 580, "its_intensity_km_per_mol": 547, "total_intensity_km_per_mol": 3338, "highest_polar_longitudinal_frequency_cm-1": 619, "lines": [{"frequency_cm-1": 29, "symmetry": "B2 (∥ b)", "relative_intensity": 0, "raman_active": true, "kinetic_energy": "S 57%, Hf 30%"}, {"frequency_cm-1": 45, "symmetry": "B1 (∥ a)", "relative_intensity": 0, "raman_active": true, "kinetic_energy": "Hf 47%, S 41%"}, {"frequency_cm-1": 66, "symmetry": "B2 (∥ b)", "relative_intensity": 0, "raman_active": true, "kinetic_energy": "S 50%, Hf 37%"}, {"frequency_cm-1": 76, "symmetry": "B1 (∥ a)", "relative_intensity": 1, "raman_active": true, "kinetic_energy": "S 78%, Hf 15%"}, {"frequency_cm-1": 81, "symmetry": "B1 (∥ a)", "relative_intensity": 0, "raman_active": true, "kinetic_energy": "S 67%, Hf 19%"}, {"frequency_cm-1": 86, "symmetry": "A2", "relative_intensity": null, "raman_active": true, "kinetic_energy": "S 76%, Hf 20%"}, {"frequency_cm-1": 88, "symmetry": "B2 (∥ b)", "relative_intensity": 0, "raman_active": true, "kinetic_energy": "S 90%"}, {"frequency_cm-1": 90, "symmetry": "A1 (∥ c)", "relative_intensity": 0, "raman_active": true, "kinetic_energy": "S 94%"}, {"frequency_cm-1": 111, "symmetry": "B1 (∥ a)", "relative_intensity": 1, "raman_active": true, "kinetic_energy": "S 56%, Hf 33%"}, {"frequency_cm-1": 115, "symmetry": "A2", "relative_intensity": null, "raman_active": true, "kinetic_energy": "Hf 56%, S 42%"}, {"frequency_cm-1": 117, "symmetry": "B2 (∥ b)", "relative_intensity": 10, "raman_active": true, "kinetic_energy": "S 44%, Hf 42%"}, {"frequency_cm-1": 129, "symmetry": "A2", "relative_intensity": null, "raman_active": true, "kinetic_energy": "S 81%, P 19%", "motion": "shifts P₂S₆ groups"}, {"frequency_cm-1": 132, "symmetry": "A1 (∥ c)", "relative_intensity": 0, "raman_active": true, "kinetic_energy": "S 92%", "motion": "bends P₂S₆ groups"}, {"frequency_cm-1": 140, "symmetry": "A2", "relative_intensity": null, "raman_active": true, "kinetic_energy": "S 82%", "motion": "bends P₂S₆ groups"}, {"frequency_cm-1": 140, "symmetry": "A1 (∥ c)", "relative_intensity": 24, "raman_active": true, "kinetic_energy": "S 54%, Hf 41%"}, {"frequency_cm-1": 148, "symmetry": "B2 (∥ b)", "relative_intensity": 0, "raman_active": true, "kinetic_energy": "S 86%"}, {"frequency_cm-1": 153, "symmetry": "B1 (∥ a)", "relative_intensity": 1, "raman_active": true, "kinetic_energy": "S 83%"}, {"frequency_cm-1": 187, "symmetry": "A1 (∥ c)", "relative_intensity": 7, "raman_active": true, "kinetic_energy": "S 70%, P 28%", "motion": "bends P₂S₆ groups"}, {"frequency_cm-1": 191, "symmetry": "A2", "relative_intensity": null, "raman_active": true, "kinetic_energy": "S 76%, P 23%", "motion": "bends P₂S₆ groups"}, {"frequency_cm-1": 198, "symmetry": "A2", "relative_intensity": null, "raman_active": true, "kinetic_energy": "S 83%, P 17%", "motion": "bends P₂S₆ groups"}, {"frequency_cm-1": 209, "symmetry": "A1 (∥ c)", "relative_intensity": 0, "raman_active": true, "kinetic_energy": "S 81%", "motion": "bends P₂S₆ groups"}, {"frequency_cm-1": 211, "symmetry": "B2 (∥ b)", "relative_intensity": 0, "raman_active": true, "kinetic_energy": "S 64%, P 27%", "motion": "bends P₂S₆ groups"}, {"frequency_cm-1": 213, "symmetry": "B1 (∥ a)", "relative_intensity": 2, "raman_active": true, "kinetic_energy": "S 63%, P 26%", "motion": "bends P₂S₆ groups"}, {"frequency_cm-1": 225, "symmetry": "B1 (∥ a)", "relative_intensity": 7, "raman_active": true, "kinetic_energy": "S 71%, P 18%", "motion": "bends P₂S₆ groups"}, {"frequency_cm-1": 225, "symmetry": "B2 (∥ b)", "relative_intensity": 9, "raman_active": true, "kinetic_energy": "S 68%, P 21%"}, {"frequency_cm-1": 256, "symmetry": "A1 (∥ c)", "relative_intensity": 60, "raman_active": true, "kinetic_energy": "S 94%", "motion": "bends P₂S₆ groups"}, {"frequency_cm-1": 264, "symmetry": "B1 (∥ a)", "relative_intensity": 2, "raman_active": true, "kinetic_energy": "S 85%", "motion": "bends P₂S₆ groups"}, {"frequency_cm-1": 270, "symmetry": "B2 (∥ b)", "relative_intensity": 19, "raman_active": true, "kinetic_energy": "S 82%", "motion": "bends P₂S₆ groups"}, {"frequency_cm-1": 275, "symmetry": "A2", "relative_intensity": null, "raman_active": true, "kinetic_energy": "S 92%", "motion": "bends P₂S₆ groups"}, {"frequency_cm-1": 282, "symmetry": "A1 (∥ c)", "relative_intensity": 41, "raman_active": true, "kinetic_energy": "S 92%", "motion": "bends P₂S₆ groups"}, {"frequency_cm-1": 295, "symmetry": "B2 (∥ b)", "relative_intensity": 60, "raman_active": true, "kinetic_energy": "S 77%, P 19%", "motion": "bends P₂S₆ groups"}, {"frequency_cm-1": 296, "symmetry": "B1 (∥ a)", "relative_intensity": 32, "raman_active": true, "kinetic_energy": "S 70%, P 28%", "motion": "bends P₂S₆ groups"}, {"frequency_cm-1": 302, "symmetry": "A2", "relative_intensity": null, "raman_active": true, "kinetic_energy": "S 95%", "motion": "bends P₂S₆ groups"}, {"frequency_cm-1": 311, "symmetry": "B2 (∥ b)", "relative_intensity": 8, "raman_active": true, "kinetic_energy": "S 78%, P 16%", "motion": "bends P₂S₆ groups"}, {"frequency_cm-1": 311, "symmetry": "B1 (∥ a)", "relative_intensity": 9, "raman_active": true, "kinetic_energy": "S 83%", "motion": "bends P₂S₆ groups"}, {"frequency_cm-1": 320, "symmetry": "A2", "relative_intensity": null, "raman_active": true, "kinetic_energy": "S 88%", "motion": "bends P₂S₆ groups"}, {"frequency_cm-1": 334, "symmetry": "A1 (∥ c)", "relative_intensity": 0, "raman_active": true, "kinetic_energy": "S 96%", "motion": "bends P₂S₆ groups"}, {"frequency_cm-1": 391, "symmetry": "A1 (∥ c)", "relative_intensity": 17, "raman_active": true, "kinetic_energy": "S 82%, P 18%", "motion": "stretches P–P"}, {"frequency_cm-1": 395, "symmetry": "A2", "relative_intensity": null, "raman_active": true, "kinetic_energy": "S 85%, P 15%"}, {"frequency_cm-1": 448, "symmetry": "B1 (∥ a)", "relative_intensity": 8, "raman_active": true, "kinetic_energy": "S 80%, P 20%", "motion": "stretches P–S symmetrically"}, {"frequency_cm-1": 448, "symmetry": "B2 (∥ b)", "relative_intensity": 11, "raman_active": true, "kinetic_energy": "S 78%, P 21%", "motion": "stretches P–S symmetrically"}, {"frequency_cm-1": 554, "symmetry": "A1 (∥ c)", "relative_intensity": 67, "raman_active": true, "kinetic_energy": "P 71%, S 29%", "motion": "stretches P–S"}, {"frequency_cm-1": 564, "symmetry": "A2", "relative_intensity": null, "raman_active": true, "kinetic_energy": "P 77%, S 23%", "motion": "stretches P–S"}, {"frequency_cm-1": 571, "symmetry": "B2 (∥ b)", "relative_intensity": 41, "raman_active": true, "kinetic_energy": "P 62%, S 38%", "motion": "stretches P–S antisymmetrically"}, {"frequency_cm-1": 572, "symmetry": "B1 (∥ a)", "relative_intensity": 8, "raman_active": true, "kinetic_energy": "P 61%, S 38%", "motion": "stretches P–S antisymmetrically"}, {"frequency_cm-1": 580, "symmetry": "A1 (∥ c)", "relative_intensity": 100, "raman_active": true, "kinetic_energy": "P 67%, S 32%", "motion": "stretches P–S antisymmetrically"}, {"frequency_cm-1": 596, "symmetry": "A2", "relative_intensity": null, "raman_active": true, "kinetic_energy": "P 62%, S 38%", "motion": "stretches P–S antisymmetrically"}, {"frequency_cm-1": 596, "symmetry": "A1 (∥ c)", "relative_intensity": 37, "raman_active": true, "kinetic_energy": "P 60%, S 40%", "motion": "stretches P–S antisymmetrically"}, {"frequency_cm-1": 601, "symmetry": "B1 (∥ a)", "relative_intensity": 12, "raman_active": true, "kinetic_energy": "P 58%, S 42%", "motion": "stretches P–S antisymmetrically"}, {"frequency_cm-1": 601, "symmetry": "B2 (∥ b)", "relative_intensity": 14, "raman_active": true, "kinetic_energy": "P 58%, S 42%", "motion": "stretches P–S antisymmetrically"}, {"frequency_cm-1": 620, "symmetry": "A2", "relative_intensity": null, "raman_active": true, "kinetic_energy": "P 62%, S 38%", "motion": "stretches P–S antisymmetrically"}]}, "ground_state": {"method": "r²SCAN+rVV10", "program": "dft", "energy_above_hull_meV_per_atom": 0, "magnetic_order": "none"}, "notes_on_the_results": {"notes": ["The Born charges, as means over directions and each element's atoms, are 4.24 for Hf, 2.18 for P and −1.43 for S. A line's dipole needn't follow from the mean Born charges, since their principal values run from 2.45 to 5.45 for Hf, from 0.94 to 4.08 for P and from −3.24 to −0.41 for S.", "The stiffness against its softest strain is too small, or too uncertain, to tell whether the structure is mechanically stable."]}, "run_times": {"this_property": ["r²SCAN+rVV10 finite-difference Γ-point phonons with their ground state (18 atoms, 32 k-points): 2.0 min on 16 vCPUs (AMD EPYC).", "r²SCAN DFPT permittivity and Born charges with their ground state (18 atoms, 32 k-points, further k-points of its own for the field's response): 76 s on 4 vCPUs (Intel Xeon Platinum 8488C).", "Together these used 38 vCPU-minutes."]}}